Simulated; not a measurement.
{"conductor": "WSi2 (C11b)", "boundary": "(112)[1-10] symmetric tilt boundary", "disorientation_deg": 60, "series": ["The resistance of grain boundaries in WSi2 (C11b): symmetric tilt about [1-10]", "The resistance of grain boundaries in WSi2 (C11b): twins by 180° about the boundary's normal", "The resistance of the (112)[1-10] symmetric tilt boundary in C11b conductors"], "method": "Landauer transmission at zero bias between two semi-infinite perfect crystals, from plane-wave PAW DFT in our DFT code, in r²SCAN, PBEsol, LAK (the meta-GGA of Lebeda, Aschebrock and Kümmel) and PBEsol+SOC (with spin–orbit coupling), all on one structure. The junction's potential comes from a slab of 107 atoms, with about 25 Å or more of each crystal, k-points that span 38 Å or more, a Gaussian smearing of 0.1 eV and no search for lower electronic states. The program then solved that slab again with Fermi–Dirac occupations at 300 K, on k-points that it chose for an error of 1% in the resistance (225 inequivalent ones in r²SCAN, where the table of runs counts the first run's). Each crystal's potential comes from a bulk run of its own. The plane waves fade out smoothly around 330 eV in r²SCAN, 330 eV in PBEsol, 570 eV in LAK and 330 eV in PBEsol+SOC. The conductance per area, G, is averaged over the electrons' energies at 300 K, with the atoms at rest, and is summed over 934 inequivalent k-points in r²SCAN, which the program refined. With G₁ and G₂ the perfect crystals' ballistic conductances, the specific resistance is 1/G − (1/G₁ + 1/G₂)/2, a formula that takes the arriving electrons' directions to be randomised. 1 fΩ m² is 10⁻¹⁵ Ω m².", "structure_found_by": "The clean boundary is flat, ordered and at 0 K. 8,055 trials on interatomic potentials, ranked by the learned potential PET-MAD, proposed its forms, at the crystal's own composition. r²SCAN relaxed the best in a periodic bicrystal, whose boundaries are about 14 Å apart, and this is the lowest that ended soundly, or the simplest that ties with it. It was then set between two perfect crystals at r²SCAN's lattice, which were held at the offset of that bicrystal's grains, and r²SCAN relaxed the 21 Å between them again, in a slab with about 7 Å or more of each.", "tests": "On 15 ordered grain boundaries in 11 conductors, 25 Å of each crystal in the slab changed the resistance by at most 0.5%. Relaxing a region about 10 Å thicker around each of those boundaries changed its resistance by at most 2%. As a second code, SIESTA with TBtrans repeated 200 of our smaller ordered boundaries in PBEsol, on the same structures and by the same formula. Of those, 95 had a guest, and 183 were drawn at random. It gave no result on 2 more. Our DFT code's whole resistance differed from SIESTA's by a median 1.3%, and by at most 20%.", "lab_check": "We found no usable measurement of the resistance of a boundary or fault in such a compound. On elemental metals' clean boundaries this method missed its lab check, as in earlier studies, since real polycrystals resisted up to several times as much.", "doubts": ["Some of these results are doubtful; see the notes after them."], "results": {"r²SCAN": {"specific_resistance_fOhm_m2": 10.6, "conductance_per_fOhm_m2": 0.05754, "perfect_crystal's_ballistic_conductance_per_fOhm_m2": 0.148, "percent_of_channels_reflected": 61.1, "program's_estimate_of_the_k_sum's_error_in_the_conductance_percent": 0.6}, "PBEsol": {"specific_resistance_fOhm_m2": 10.1, "conductance_per_fOhm_m2": 0.0609, "perfect_crystal's_ballistic_conductance_per_fOhm_m2": 0.159, "percent_of_channels_reflected": 61.6, "program's_estimate_of_the_k_sum's_error_in_the_conductance_percent": 0.6}, "LAK": {"specific_resistance_fOhm_m2": 10.8, "conductance_per_fOhm_m2": 0.05607, "perfect_crystal's_ballistic_conductance_per_fOhm_m2": 0.142, "percent_of_channels_reflected": 60.5, "program's_estimate_of_the_k_sum's_error_in_the_conductance_percent": 0.5}, "PBEsol+SOC": {"specific_resistance_fOhm_m2": 10.2, "conductance_per_fOhm_m2": 0.05978, "perfect_crystal's_ballistic_conductance_per_fOhm_m2": 0.154, "percent_of_channels_reflected": 61.1, "program's_estimate_of_the_k_sum's_error_in_the_conductance_percent": 0.7}}, "range_across_methods_as_percent_of_their_mean": 6.4, "resistivity_that_one_such_boundary_across_a_line_every_10_nm_would_add_uOhm_cm": {"r²SCAN": 106, "PBEsol": 101, "LAK": 108, "PBEsol+SOC": 102}, "copper_calculated_likewise": {"boundary": "Σ5 (210)[001] symmetric tilt boundary", "specific_resistance_fOhm_m2": {"r²SCAN": 0.142, "PBEsol": 0.14, "LAK": 0.146}, "this_boundary's_over_that": {"r²SCAN": 75, "PBEsol": 72, "LAK": 74}}, "the_boundary": {"about": "In r²SCAN, for the clean boundary in the periodic bicrystal. A bond joins unlike atoms within 3.27 Å. An atom is disturbed if its neighbours lie, as a root mean square, over a tenth of the shortest bond from their places in either grain.", "lattice_constants_A": [3.212, 3.212, 7.804], "energy_J_m2": 1.663, "excess_volume_A3_per_A2": 0.39, "repeat's_area_A2": 20.5, "the_boundary's_plane_is": "a mirror", "disturbed_atoms_per_nm2": 34.1, "net_bonds_missing_per_nm2": 9.8, "shortest_distances_A": {"bicrystal": {"Si–Si": 2.24, "Si–W": 2.46, "W–W": 3.16}, "bulk": {"Si–Si": 2.58, "Si–W": 2.61, "W–W": 3.21}}}, "its_electrons": {"method": "r²SCAN", "percent_reflected_at_0.15_eV_below_the_Fermi_level_at_it_and_0.15_eV_above": [64, 61, 57], "least_and_most_Bader_charge_e": {"between_the_crystals": {"W": [0.07, 0.35], "Si": [-0.16, 0.0]}, "in_the_lower_crystal": {"W": 0.08, "Si": -0.04}}}, "structure": {"repeat_in_the_plane_A": [[4.5419, 0.0, 0.0], [0.0, 4.5146, 0.0]], "lower_crystal": {"fills_the_heights_below_A": 3.798, "vectors_A": [[0.0, 4.5146, 0.0], [-4.5419, 0.0, 0.0], [2.2709, 1.1423, 1.9627]], "atoms_A": [["W", 1.135, 7.316, 4.122], ["Si", 1.135, 5.057, 5.437], ["Si", 1.135, 2.83, 6.733]]}, "atoms_between_A": [["W", 1.135, 2.8, 4.125], ["Si", 3.406, 1.682, 4.766], ["Si", 1.135, 0.539, 5.431], ["W", 3.406, 3.939, 6.09], ["Si", 1.135, 2.822, 6.732], ["Si", 3.406, 1.68, 7.412], ["W", 1.135, 0.562, 8.032], ["Si", 3.406, 3.962, 8.703], ["Si", 1.135, 2.824, 9.377], ["W", 3.406, 1.703, 10.034], ["Si", 1.135, 0.568, 10.577], ["Si", 3.406, 3.969, 11.368], ["W", 1.135, 2.833, 11.922], ["Si", 3.406, 1.794, 12.792], ["Si", 1.135, 0.519, 13.014], ["W", 3.406, 4.011, 14.133], ["Si", 1.135, 0.519, 15.252], ["Si", 3.406, 1.794, 15.474], ["W", 1.135, 2.833, 16.343], ["Si", 3.406, 3.969, 16.898], ["Si", 1.135, 0.568, 17.688], ["W", 3.406, 1.703, 18.232], ["Si", 1.135, 2.824, 18.888], ["Si", 3.406, 3.962, 19.562], ["W", 1.135, 0.562, 20.234], ["Si", 3.406, 1.68, 20.854], ["Si", 1.135, 2.822, 21.534], ["W", 3.406, 3.939, 22.176], ["Si", 1.135, 0.539, 22.835], ["Si", 3.406, 1.682, 23.499], ["W", 1.135, 2.8, 24.141]], "upper_crystal": {"fills_the_heights_above_A": 24.467, "vectors_A": [[0.0, -4.5146, 0.0], [4.5419, 0.0, 0.0], [-2.2709, -1.1423, 1.9627]], "atoms_A": [["W", 3.406, -2.801, 18.255], ["Si", 3.406, -0.543, 19.57], ["Si", 3.406, 1.685, 20.866]]}}, "notes_on_the_results": {"doubts": ["In r²SCAN, PBEsol, LAK and PBEsol+SOC: a crystal has few channels. ", "In the transmission's longer slab r²SCAN leaves a force of 0.16 eV/Å on a relaxed atom."]}, "run_times": ["r²SCAN relaxation between two leads, in our DFT code (53 atoms): 10 s on one H200.", "r²SCAN transmission in our DFT code (107 atoms): 123 s on one H200.", "PBEsol transmission in our DFT code (107 atoms): 91 s on one H200.", "LAK transmission in our DFT code (107 atoms): 177 s on one H200.", "PBEsol+SOC transmission in our DFT code (107 atoms): 330 s on one H200."]}